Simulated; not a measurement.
{"formula": "C2H6Ag2N12", "space_group": "C2/c", "property": "spin–orbit splittings at the band edges", "method": {"name": "r²SCAN with spin–orbit coupling", "program": "dft", "known_error": "In our tests on 11 semiconductors with no atom heavier than tellurium, r²SCAN's split-off energies were typically 5% under the measured ones (in Carrier and Wei, arXiv:cond-mat/0403409), while its gaps are usually too narrow, and its spin splittings have had only one test against measurement (Sakano et al., arXiv:1205.3005)."}, "notes": ["The bands, and so the gap, were made self-consistent with spin–orbit coupling, with no atom moved.", "The crystal has an inversion, which with time reversal keeps every level twofold, so no band's spins are split.", "Coordinates of k are in the reciprocal axes of the conventional cell."], "caution": "The crystal's structure or ground state is in some doubt; see the notes after the results.", "structure": {"cell": {"a": 18.107, "b": 3.418, "c": 14.338, "beta": 91.15}, "sites": [["Ag", "8f", 0.1671, 0.0783, 0.3429], ["C", "8f", 0.1783, 0.4224, 0.5662], ["N", "8f", 0.0555, 0.1443, 0.8781], ["N", "8f", 0.0904, 0.4069, 0.1516], ["N", "8f", 0.1047, 0.4598, 0.567], ["N", "8f", 0.1534, 0.3577, 0.1991], ["N", "8f", 0.2097, 0.4609, 0.1471], ["N", "8f", 0.2166, 0.3003, 0.4899], ["H", "8f", 0.0139, 0.0561, 0.3804], ["H", "8f", 0.0376, 0.3469, 0.831], ["H", "8f", 0.0581, 0.28, 0.9414]], "relaxed_in": "r²SCAN+rVV10", "starting_structure": "a measured one from the Crystallography Open Database"}, "values": {"r²SCAN_gap_without_the_coupling_eV": 0.79, "r²SCAN_gap_with_the_coupling_eV": 0.79, "valence_top_at": "zone-boundary point k = (1, 0, 0)", "conduction_bottom_at": "near k = (0.95, 0.43, 0.04)", "valence_spin_splitting_meV": 0, "valence_spin_splitting_coefficient_α_eV_Å": 0, "conduction_spin_splitting_meV": 0, "conduction_spin_splitting_coefficient_α_eV_Å": 0}, "ground_state": {"method": "r²SCAN+rVV10", "program": "dft", "energy_above_hull_meV_per_atom": 296, "magnetic_order": "none"}, "notes_on_the_results": {"notes": ["Without the coupling, neither edge is a threefold level that lies clear of the other bands, so no split-off energy is given.", "The remaining notes are on the crystal's structure and ground state.", "Its volume ends 8% smaller than in the measured structure from which it began. The calculation leaves out thermal and zero-point expansion.", "At its size, the gap in r²SCAN+rVV10 is typically 20 to 40% too narrow, by our tests, and can be under half the real one."]}, "run_times": {"this_property": ["r²SCAN single point (44 atoms, 20 k-points): 24 s on 4 vCPUs (AMD EPYC).", "r²SCAN single point (44 atoms, 135 k-points): 16 s on 16 vCPUs (AMD EPYC).", "r²SCAN single point with band energies, 2 runs (44 atoms, 81 k-points): 12 s (bands at 13 k-points) and 25 s (bands at 113 k-points) on 16 vCPUs (AMD EPYC).", "r²SCAN+SOC single point with band energies (44 atoms, 40 k-points, with a search for the band edges over many further k-points): 51 s on 16 vCPUs (AMD EPYC).", "Together these used 29 vCPU-minutes."]}}